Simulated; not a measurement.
{"formula": "CuInHfS4", "space_group": "Imma", "property": "doping limits", "method": {"name": "r²SCAN supercells of the charged native defects, at one k-point, corrected for their size, and set against HSE06's band edges", "program": "VASP 6.6.1, with our DFT code for the band edges and the permittivity, and pydefect 0.10.1 for the correction", "known_error": "Where two crystals' limits differed by 0.75 eV or more, the one with the lower value had reached the higher measured carrier density in 26 of 26 p-type pairs, mostly against three oxides, and 36 of 47 n-type ones, and in wide gaps the limits can be too hopeful by 0.7 eV or more."}, "notes": ["The limits are from vacancies of Cu, In, Hf and S; interstitial Cu, In, Hf and S; the antisites S on Cu, S on Hf, S on In, Cu on S, Hf on S, Hf on Cu, Hf on In, In on S, In on Cu, Cu on Hf, Cu on In and In on Hf. Net charges are in brackets, with any spin. With its electrons paired, each is taken at its usual charges, or, if it has none, at growing charges of both signs, up to one that is too great for it, and beyond 4 only as far as its ions' full charges lead. Unpaired electrons are tried where one of those states has a level for them. A listed state needn't be the defect's stable one anywhere in the gap, and at a high charge may include carriers that the host traps beside it. The supercell has 56 atoms, and its images lie 10.4 Å apart. There, at one mean-value k-point, away from Γ, VASP relaxed 114 defect structures with PBEsol, and then, with r²SCAN, each defect's best at each charge that it held. A relaxation stops, often at its first step in the second functional, once it is predicted to gain under 4 meV more in the first or 8 meV in the second, and that gain is counted. One that runs out of steps may have up to 50 meV left. The size correction (after Kumagai and Oba) uses a static permittivity of 16 to 31 by axis, from our DFT code's perturbation theory with r²SCAN. That functional gives this crystal a direct gap of only 0.54 eV, so the permittivity is a rough one, from a coarse k-mesh that avoids the points of high symmetry.", "A limit is the Fermi level at which the first of these native defects costs nothing, and says nothing of whether a dopant dissolves or is shallow.", "The remaining notes are on the crystal's structure and ground state.", "r²SCAN puts Cu's and Ag's filled d levels too high, so such a compound's gap is typically 0.6 to 1.1 eV too narrow, and can close."], "values": {"host_band_gap_eV": 1.3, "p_type_limit_above_valence_band_eV": 0.7, "n_type_limit_below_conduction_band_eV": -0.16, "growth_for_these_limits": "the best for each doping"}, "structure": {"cell": {"a": 7.321, "b": 7.398, "c": 10.643}, "sites": [["Cu", "4e", 0, 0.25, 0.6203], ["In", "4a", 0, 0, 0], ["Hf", "4c", 0.25, 0.25, 0.25], ["S", "8h", 0, 0.0093, 0.2546], ["S", "8i", 0.2469, 0.25, 0.0085]], "relaxed_in": "r²SCAN", "starting_structure": "a calculated one from the Alexandria database"}, "ground_state": {"method": "r²SCAN", "program": "our DFT code", "energy_above_hull_meV_per_atom": 26, "magnetic_order": "none"}, "notes_on_the_results": {"notes": ["Aligned by the mean electrostatic potential, HSE06's valence-band top lies 0.60 eV below r²SCAN's, and its conduction-band bottom 0.14 eV above r²SCAN's, whose gap is 0.56 eV with the supercell's settings. These values leave out spin–orbit coupling, which hardly changes the ground state's gap. The chemical potentials are bounded by the crystal's competing phases, calculated in our DFT code with r²SCAN at 0 K. Any lower form of its own formula is ignored. These energies put the crystal 26 meV per atom above its competing phases of other formulas, which is within the functional's error, so it is taken as level with them, which narrows the chemical potentials' range or fixes them.", "p-type limit: 0.70 eV, counted from the valence-band top into the gap. With the Fermi level there, Hf on In (+) costs nothing. This is with chemical potentials, counted from the elements at 0 K, of −0.58 eV for Cu, −1.83 eV for In, −5.27 eV for Hf and −0.07 eV for S, in equilibrium with solid HfS₂ from the Materials Project, solid CuInS₂ from the Materials Project, solid HfS₃ from the Materials Project and solid CuIn₅S₈ from the Materials Project.", "In that growth, with the Fermi level at the valence-band top, the formation energies, in the order in which the donors would pin it, are −0.70 eV for Hf on In (+), −0.73 eV for In on Cu (2+), −0.02 eV for interstitial Hf (4+), 0.21 eV for Hf on Cu (3+), 0.27 eV for interstitial In (3+), 0.23 eV for interstitial Cu (+), 0.59 eV for the S vacancy (2+), 2.28 eV for Hf on S (6+), 1.23 eV for Cu on S (3+), 1.24 eV for interstitial Hf (3+, spin 1/2), 1.65 eV for In on S (3+), 0.63 eV for In on Cu (+, spin 1/2), 2.67 eV for Hf on S (4+), 1.42 eV for S on Cu (2+, spin 1/2), 1.52 eV for interstitial In (2+, spin 1/2), 1.08 eV for S on Cu (+), 4.01 eV for Hf on S (3+, spin 1/2), 1.38 eV for S on In (+), 2.55 eV for interstitial In (+), 5.25 eV for Hf on S (2+), 2.74 eV for Cu on S (+) and 4.36 eV for In on S (+). Where a defect costs more at a greater charge, by these energies it never takes that charge with the Fermi level in the gap. Hf on In (+) has 6 S at 2.54 to 2.58 Å, where In had 6 S at 2.59 to 2.71 Å.", "n-type limit: −0.16 eV, counted from the conduction-band bottom into the gap, and so inside the band. Only with the Fermi level there would In on Hf (−) cost nothing. By HSE06's edges that is too near the edge to tell whether n-type doping is hindered. This is with chemical potentials, counted from the elements at 0 K, of 0.00 eV for Cu, −0.25 eV for In, −3.10 eV for Hf and −1.16 eV for S, in equilibrium with elemental Cu, solid HfS₂ from the Materials Project, solid CuInS₂ from the Materials Project and solid InS from the Materials Project.", "In that growth, with the Fermi level at the conduction-band bottom, the formation energies, in the order in which the acceptors would pin it, are 0.16 eV for In on Hf (−), 0.27 eV for the Cu vacancy (−), 0.87 eV for Cu on In (2−), 1.71 eV for the In vacancy (3−), 2.03 eV for Cu on Hf (3−), 2.88 eV for the Hf vacancy (4−), 1.78 eV for Cu on Hf (2−, spin 1/2), 1.12 eV for Cu on In (−, spin 1/2), 4.94 eV for S on Hf (4−), 3.76 eV for the Hf vacancy (3−, spin 1/2), 2.76 eV for the In vacancy (2−, spin 1/2), 4.87 eV for S on Hf (3−, spin 1/2), 5.25 eV for S on Hf (2−), 3.06 eV for In on S (−), 7.09 eV for Hf on S (2−), 5.68 eV for S on Hf (−, spin 1/2) and 6.57 eV for Hf on S (−, spin 1/2). Where a defect costs more at a greater charge, by these energies it never takes that charge with the Fermi level in the gap. In on Hf (−) has 6 S at 2.60 to 2.64 Å, where Hf had 6 S at 2.56 Å.", "S on Cu (3+), S on Hf (2+), S on Hf (+), S on In (3+), S on In (2+), In on S (5+) and In on S (4+) are left out, since each doesn't hold that charge here, and takes electrons from the valence band or from distant atoms. In on S (2+), the S vacancy (2−), the S vacancy (−), interstitial S (2−), interstitial S (−), S on Hf (6−), S on Hf (5−), Cu on S (−), Hf on S (4−), Hf on S (3−), In on S (3−), In on S (2−), In on Hf (3−) and In on Hf (2−) are left out, since each doesn't hold that charge here, and gives electrons to the conduction band or to distant atoms. Whether a defect holds a charge was tested only in PBEsol or r²SCAN, so a state that is left out might be held with the Fermi level between r²SCAN's band edge and HSE06's. The n-type limit lies beyond r²SCAN's own band edge, so such a state could pin the Fermi level sooner. A hole or an electron in a wide orbital that is made of a band's own states is taken to move with that band's edge from r²SCAN to HSE06. The formation energies above include that change, which is 0.14 eV for interstitial Hf (3+, spin 1/2), 0.60 eV for S on Cu (2+, spin 1/2), 0.27 eV for Hf on S (2+), 0.14 eV for Hf on S (3+, spin 1/2), 0.27 eV for In on S (+), 0.14 eV for In on Cu (+, spin 1/2), 0.60 eV for the Hf vacancy (3−, spin 1/2), 0.60 eV for the In vacancy (2−, spin 1/2), 0.27 eV for Hf on S (2−) and 0.14 eV for Hf on S (−, spin 1/2)."]}, "run_times": {"this_property": ["Our DFT code, r²SCAN single point (14 atoms, 45 k-points): 16 s on 4 vCPUs (Intel Xeon).", "Our DFT code, HSE06 single point (14 atoms, 4×4×4 k-mesh): 1.7 min on 16 vCPUs (Intel Xeon).", "Our DFT code, r²SCAN single point with band energies (14 atoms, 4×4×4 k-mesh, bands at 4 k-points): 14 s on 4 vCPUs (Intel Xeon).", "Our DFT code, r²SCAN DFPT permittivity and Born charges with their ground state (14 atoms, 3×3×3 k-mesh): 4.8 min on 16 vCPUs (Intel Xeon).", "Our DFT code, r²SCAN DFPT Γ-point phonons with their ground state (14 atoms, 3×3×3 k-mesh): 13 min on 16 vCPUs (Intel Xeon).", "pydefect, finite-size charge corrections, 155 runs: 1 to 3 s each on 4 vCPUs, summing to 6.0 min.", "Its runs, timed or not, include those on the perfect crystal, and any on an element, but not those behind its hull of competing phases."]}}